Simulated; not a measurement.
{"formula": "NiMnCr2O6", "space_group": "R3", "property": "Raman spectrum", "method": {"name": "harmonic modes at Γ, from force constants by displacements in r²SCAN+U, and Born charges and Raman tensors by perturbation theory in PBEsol, with Placzek's formula for a powder's areas at 532 nm and 300 K, off resonance", "program": "The DFT code, with our own scripts for the modes, their symmetries and their areas", "known_error": "In our tests on 11 magnets with a gap, ten of them with a U, half of 62 measured Raman lines were met within 1.2%, and nine in ten within 3.8%."}, "notes": ["Strongest means of largest area. Widths aren't calculated, and a narrow line may stand taller.", "At third order the DFT code takes a magnet only in a GGA without a U, whose gap is usually far too narrow, and the response may then be several times too large. So the lines' areas, the permittivity and any longitudinal frequency are unsettled, and nothing that rests on them counts as a value.", "Only a few kinds of bond are examined in naming a mode's motion, so it may also stretch others.", "Polar modes are given at their transverse frequencies, with only the Raman area that is scattered within about 15 cm⁻¹ of those. Their longitudinal and oblique waves scatter at other frequencies, and are left out of the lines, the total and the shares.", "Scattering by magnons is left out.", "The remaining notes are on the crystal's structure and ground state.", "In our tests on oxides, the gap in r²SCAN with a U missed measured ones by 0.5 eV on average, and was about as often too wide as too narrow.", "r²SCAN+U can choose the wrong magnetic order, or give one to a crystal that really has none."], "caution": "Some of these results are doubtful; see the notes after them.", "values": {"lines_allowed_by_symmetry": 18, "strongest_line_cm-1": null, "strongest_line_percent_of_area": null, "strongest_line_efficiency_1e-9_per_cm_per_sr": null, "total_efficiency_1e-9_per_cm_per_sr": null, "lines": [{"frequency_cm-1": 212, "symmetry": "A", "area_percent_of_strongest": null, "kinetic_energy_and_motion": "Ni 60%, Cr 23%"}, {"frequency_cm-1": 251, "symmetry": "E", "area_percent_of_strongest": null, "kinetic_energy_and_motion": "Ni 73%"}, {"frequency_cm-1": 293, "symmetry": "A", "area_percent_of_strongest": null, "kinetic_energy_and_motion": "Cr 56%, Mn 22%, Ni 17%"}, {"frequency_cm-1": 309, "symmetry": "E", "area_percent_of_strongest": null, "kinetic_energy_and_motion": "Cr 74%, Mn 19%"}, {"frequency_cm-1": 344, "symmetry": "E", "area_percent_of_strongest": null, "kinetic_energy_and_motion": "O 86%"}, {"frequency_cm-1": 377, "symmetry": "A", "area_percent_of_strongest": null, "kinetic_energy_and_motion": "O 62%, Cr 35%"}, {"frequency_cm-1": 402, "symmetry": "E", "area_percent_of_strongest": null, "kinetic_energy_and_motion": "Cr 46%, Mn 33%, O 19%"}, {"frequency_cm-1": 420, "symmetry": "A", "area_percent_of_strongest": null, "kinetic_energy_and_motion": "O 48%, Cr 27%, Mn 21%"}, {"frequency_cm-1": 438, "symmetry": "E", "area_percent_of_strongest": null, "kinetic_energy_and_motion": "O 93%"}, {"frequency_cm-1": 453, "symmetry": "A", "area_percent_of_strongest": null, "kinetic_energy_and_motion": "O 95%"}, {"frequency_cm-1": 499, "symmetry": "E", "area_percent_of_strongest": null, "kinetic_energy_and_motion": "O 96%; stretches Cr–O and Mn–O"}, {"frequency_cm-1": 524, "symmetry": "A", "area_percent_of_strongest": null, "kinetic_energy_and_motion": "O 63%, Mn 19%, Cr 18%; stretches Cr–O"}, {"frequency_cm-1": 535, "symmetry": "E", "area_percent_of_strongest": null, "kinetic_energy_and_motion": "O 75%; stretches Cr–O and Mn–O"}, {"frequency_cm-1": 541, "symmetry": "A", "area_percent_of_strongest": null, "kinetic_energy_and_motion": "O 91%; stretches Mn–O and Cr–O"}, {"frequency_cm-1": 579, "symmetry": "E", "area_percent_of_strongest": null, "kinetic_energy_and_motion": "O 95%; stretches Cr–O"}, {"frequency_cm-1": 610, "symmetry": "E", "area_percent_of_strongest": null, "kinetic_energy_and_motion": "O 96%; stretches Cr–O"}, {"frequency_cm-1": 625, "symmetry": "A", "area_percent_of_strongest": null, "kinetic_energy_and_motion": "O 100%; stretches Mn–O"}, {"frequency_cm-1": 656, "symmetry": "A", "area_percent_of_strongest": null, "kinetic_energy_and_motion": "O 100%; stretches Cr–O"}], "optical_modes_by_where_symmetry_allows_them": {"Raman and infrared": "9A + 9E"}, "mean_electronic_permittivity_in_PBEsol": null}, "structure": {"cell": {"a": 4.967, "c": 13.511}, "sites": [["Ni", "3a", 0, 0, 0], ["Mn", "3a", 0, 0, 0.4914], ["Cr", "3a", 0, 0, 0.2943], ["Cr", "3a", 0, 0, 0.7985], ["O", "9b", 0.0098, 0.2988, 0.3969], ["O", "9b", 0.0235, 0.6753, 0.5582]], "relaxed_in": "r²SCAN+U (U = 2.4 eV on Ni, 1.7 eV on Mn and 1 eV on Cr)", "starting_structure": "a calculated one from the Alexandria database"}, "ground_state": {"method": "r²SCAN+U", "program": "dft", "energy_above_hull_meV_per_atom": 9, "magnetic_order": "ferrimagnetic"}, "notes_on_the_results": {"notes": ["By the unsettled areas, the line of largest area, at 625 cm⁻¹ and of symmetry A, has an efficiency of 55223 × 10⁻⁹ per cm and steradian, and 40% of the area of all the transverse lines. Together, they have 138058 × 10⁻⁹ per cm and steradian.", "In the vibration at 625 cm⁻¹, with the largest move of an atom taken as 0.1 Å, the first-order changes of length include +0.04 to +0.09 Å for Mn–O (1.90 to 1.94 Å long, and changing most at 1.94), −0.02 to +0.05 Å for Cr–O (1.96 to 2.01 Å long, and changing most at 2.01) and −0.08 to −0.04 Å for Ni–O (1.99 to 2.14 Å long, and changing most at 1.99).", "For the three strongest lines by the unsettled areas, the sites with at least 15% of the kinetic energy are: O1 (83%) and O2 (16%) in the A line at 625 cm⁻¹; O1 (25%), Cr1 (24%), O2 (23%) and Mn (21%) in the A line at 420 cm⁻¹; O2 (46%), Cr1 (34%) and O1 (16%) in the A line at 377 cm⁻¹. An element's sites are numbered in the structure's order.", "With a least direct gap of only 0.52 eV in PBEsol, the Raman strengths are rough, and in our test a gap of 1.2 eV gave ZnO the wrong strongest line. They grow fast as a gap narrows, so any error in the gap shows in them, and a laser of 2.33 eV that is near the real gap, or above it, gives other strengths, by resonance.", "A separate calculation of its harmonic spectrum, by frozen waves, found no imaginary mode at its own wavevectors."]}, "run_times": {"this_property": ["r²SCAN+U finite-difference Γ-point phonons with their ground state (10 atoms, 196 k-points, spin-polarised): 3.7 min on 16 vCPUs (Intel Xeon).", "PBEsol single point, 4 runs (10 atoms, spin-polarised): from 12 s (98 k-points) to 35 s (432 k-points) on 4 vCPUs (Intel Xeon), summing to 81 s.", "PBEsol DFPT Raman tensors and χ⁽²⁾ with their ground state (10 atoms, 5×5×5 k-mesh, 8×8×8 non-uniform k-mesh for the field's response in a reduced basis, spin-polarised): 19 min on 16 vCPUs (Intel Xeon).", "PBEsol DFPT permittivity and Born charges with their ground state (10 atoms, 196 k-points, further k-points of its own for the field's response, spin-polarised): 39 s on 16 vCPUs (Intel Xeon).", "PBEsol single point with band energies (10 atoms, 432 k-points, bands at 247 k-points, spin-polarised): 20 s on 16 vCPUs (Intel Xeon).", "PBEsol single point with band energies (10 atoms, 432 k-points, bands at 25 k-points, spin-polarised): 50 s on 4 vCPUs (Intel Xeon).", "Together these used 6.6 vCPU-hours."]}}